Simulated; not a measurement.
{"formula": "Na2TlSbCl6", "space_group": "R3", "property": "refractive index and optical absorption", "method": {"name": "r²SCAN with spin–orbit coupling, by independent particles, with the shift that would give HSE06's gap without the coupling, and without excitons, local fields or phonons", "program": "dft", "known_error": "In our tests it missed 15 measured gaps of compounds of Tl, Pb or Bi by 0.4 eV on average, mostly too low, and eight refractive indices were 4% too high."}, "notes": ["Each transition is smeared by 0.1 eV, which limits how well an onset is placed.", "In our tests on five halides of Tl or Pb, HSE06's gap with the coupling was 0.4 to 1.0 eV narrower than the measured one.", "The remaining notes are on the crystal's structure and ground state.", "Without spin–orbit coupling, the gap in r²SCAN+rVV10 of a halide of Tl or Pb is typically about 10% too narrow.", "With spin–orbit coupling a gap in r²SCAN+rVV10 is usually too narrow, so it needn't be nearer the real one than the gap without."], "values": {"refractive_index_at_long_wavelengths": 1.93, "electronic_permittivity": 3.74, "refractive_index_at_589_nm": 2.01, "refractive_index_at_589_nm_by_polarisation": {"across c": 2.02, "along c": 2.0}, "birefringence_at_long_wavelengths": 0.017, "birefringence_at_589_nm": 0.02, "abbe_number": 15, "onset_of_direct_absorption_at_1_per_μm_eV": 3.74, "onset_above_band_gap_eV": 0.04, "onset_of_direct_absorption_at_10_per_μm_eV": 3.98, "direct_absorption_at_589_nm_per_μm": 0, "efficiency_of_an_ideal_solar_cell_0.5_μm_thick_by_direct_absorption_percent": 0.4}, "structure": {"cell": {"a": 7.143, "c": 18.9}, "sites": [["Na", "3a", 0, 0, 0], ["Na", "3a", 0, 0, 0.4785], ["Tl", "3a", 0, 0, 0.1998], ["Sb", "3a", 0, 0, 0.6767], ["Cl", "9b", 0.0104, 0.3426, 0.7476], ["Cl", "9b", 0.0278, 0.6027, 0.2552]], "relaxed_in": "r²SCAN+rVV10", "starting_structure": "a calculated one from the Alexandria database"}, "ground_state": {"method": "r²SCAN+rVV10", "program": "dft", "energy_above_hull_meV_per_atom": 40, "magnetic_order": "none"}, "notes_on_the_results": {"notes": ["Every transition is moved up by 0.51 eV, which without the coupling would make the least direct gap 4.17 eV, as in HSE06. The coupling narrows r²SCAN's least direct gap by 0.43 eV, to 3.23 eV, which the shift makes 3.74 eV. It narrows r²SCAN's band gap by 0.37 eV, and the same change turns the 4.07 eV in HSE06 into 3.70 eV.", "The polarisations' onsets lie close together: their spread, from where one reaches 1 per μm to where all do, is 0.01 eV.", "Up to 11 eV, the mean ε₂, smoothed by 0.1 eV, has peaks of 4.3 at 4.7 eV, 5.0 at 6.1 eV, 5.4 at 6.8 eV and 2.0 at 8.1 eV.", "Without the coupling, by the same functional and shift, absorption would reach 1 per μm at 4.17 eV, which is 0.10 eV above its band gap of 4.07 eV; the index at 589 nm would be 2.00; the Abbe number would be 16.6; a film's efficiency would be 0.0%."]}, "run_times": {"this_property": ["r²SCAN single point, 2 runs (10 atoms): 6 s (50 k-points) and 11 s (162 k-points) on 4 vCPUs (AMD EPYC).", "r²SCAN single point with band energies, 3 runs (10 atoms, 50 k-points): from 7 s (bands at 15 k-points) to 21 s (bands at 41 k-points) on 4 vCPUs, summing to 40 s.", "HSE06 single point with band energies (10 atoms, 25 k-points, bands at 5 k-points): 23 s on 16 vCPUs (Intel Xeon).", "r²SCAN+SOC single point with band energies (10 atoms, 50 k-points, with a search for the band edges over many further k-points): 15 s on 16 vCPUs (Intel Xeon).", "r²SCAN+SOC single point with independent-particle optics (10 atoms, 4×4×4 k-mesh, 12×12×12 k-mesh for the optics, 188 bands): 8.6 min on 16 vCPUs (Intel Xeon).", "r²SCAN single point with independent-particle optics (10 atoms, 4×4×4 k-mesh, 12×12×12 k-mesh for the optics, 94 bands): 59 s on 16 vCPUs (Intel Xeon).", "r²SCAN single point with independent-particle optics (10 atoms, 4×4×4 k-mesh, 94 bands, k·p interpolation between the k-points): 20 s on 4 vCPUs (AMD EPYC).", "Together these used 2.8 vCPU-hours."]}}